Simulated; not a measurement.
{"formula": "Cs2SiBr6", "space_group": "Fm-3m", "property": "band gap", "method": {"name": "HSE06, without phonons or spin–orbit coupling, but for the values that name the coupling", "program": "dft", "known_error": "In our tests on 150 semiconductors to which it gave 1 to 4 eV, HSE06 missed the measured gap by 0.3 eV on average, and was up to about 1 eV too narrow in ionic ones."}, "notes": ["In our tests on 16 gaps under 4 eV, HSE06 with the coupling was 0.2 eV narrower than measured on average, and it can be 1 eV narrower in an ionic crystal."], "values": {"band_gap_eV": 2.7, "gap_type": "direct", "valence_top_at": "Γ", "conduction_bottom_at": "Γ", "least_direct_gap_eV": 2.7, "band_gap_with_spin_orbit_eV": 2.61}, "structure": {"cell": {"a": 10.563}, "sites": [["Cs", "8c", 0.25, 0.25, 0.25], ["Si", "4a", 0, 0, 0], ["Br", "24e", 0.2294, 0, 0]], "relaxed_in": "r²SCAN+rVV10", "starting_structure": "a calculated one from the Alexandria database"}, "ground_state": {"method": "r²SCAN+rVV10", "program": "dft", "energy_above_hull_meV_per_atom": 14, "band_gap_eV": 1.98, "magnetic_order": "none"}, "notes_on_the_results": {"notes": ["The gap with spin–orbit coupling is HSE06's, less the 0.09 eV that the coupling takes from the gap in r²SCAN on this structure."]}, "run_times": {"this_property": ["HSE06 single point with band energies (9 atoms, 3×3×3 k-mesh, bands at 3 k-points): 9 s on 16 vCPUs (Intel Xeon).", "r²SCAN single point, 2 runs (9 atoms): 4 s (3×3×3 k-mesh) and 4 s (5×5×5 k-mesh) on 4 vCPUs (Intel Xeon).", "r²SCAN single point with band energies, 2 runs (9 atoms, 3×3×3 k-mesh): 6 s (bands at 2 k-points) and 9 s (bands at 20 k-points) on 4 vCPUs (Intel Xeon).", "r²SCAN+SOC single point with band energies (9 atoms, 3×3×3 k-mesh, with a search for the band edges over many further k-points): 5 s on 16 vCPUs (Intel Xeon).", "Together these used 5.3 vCPU-minutes.", "Of these, the runs added for a study of the band edges with spin–orbit coupling (methods run: r²SCAN, r²SCAN+SOC) used 2.9 vCPU-minutes.", "A calculation may also rest on runs that weren't added for it."]}}